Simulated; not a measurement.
{"material": "YScO₃/Ba₀.₅Sr₀.₅Sn₀.₂₅Ti₀.₇₅O₃ on Ba₀.₅Sr₀.₅Sn₀.₂₅Ti₀.₇₅O₃(001)", "family": "junctions of perovskite oxides", "design": {"substrate": "Ba0.5Sr0.5Sn0.25Ti0.75O3", "face": "001", "first": "YScO3", "second": "Ba0.5Sr0.5Sn0.25Ti0.75O3"}, "junction": "YScO₃/Ba₀.₅Sr₀.₅Sn₀.₂₅Ti₀.₇₅O₃ on Ba₀.₅Sr₀.₅Sn₀.₂₅Ti₀.₇₅O₃(001)", "structure": "perovskite", "substrate": "Ba₀.₅Sr₀.₅Sn₀.₂₅Ti₀.₇₅O₃", "face": "(001)", "method": {"program": "dft", "version": "0.2.0 for most permittivities and relaxations of superlattices", "settings": "PAW at 520 eV. Each layer is relaxed in r²SCAN as a strained bulk crystal. Its band edges are those of a dielectric-dependent hybrid, which is PBE0 with its share of exact exchange set once to the inverse of the layer's electronic permittivity in r²SCAN. r²SCAN adds the shifts from a finer k-mesh and from spin–orbit coupling. The potentials at the atoms of an r²SCAN superlattice line up the two layers, whose middles are held while the interfaces relax, and the barriers are the mean of its two interfaces'."}, "check_against_measurements": {"summary": "The barrier for holes was compared with five measured junctions (Schafranek et al., 2011; Treske et al., 2015; Baniecki et al., 2017; Kim et al., 2019; Hoffmann et al., 2026), which are too few for a verdict. Two of the five are photoemission values that their authors think 0.3 and 0.4 eV too small, and two more junctions were left out since laboratories disagree. Its mean error was 0.58 eV in a value, more than the measured values' mean size of 0.34 eV, and 0.43 eV in a change between two junctions, which beats predicting no change (0.73 eV) only through one of the five. Two barriers calculated as 1.1 eV were measured as 0.16 and 0.30 eV, and one calculated as −0.54 eV as 0.15 eV. HSE06, which hadn't been chosen beforehand, did better on the same five, with 0.37 eV in a value and 0.16 eV in a change. The barrier for electrons did worse than predicting no change, with a mean error of 1.2 eV on six junctions, whose values were derived from valence offsets and gaps, or from tunnelling fits that their authors call underestimates (Kim et al., 2017 and 2019; Cho et al., 2021). Alloys and the gaps are unchecked.", "properties": {"barrier for holes": {"bar": "missed, with too few cases, an error in a change of 0.43 eV, against a bar of 0.35 and 0.73 for predicting no change, and an error in a value of 0.58 eV, against a bar of 0.17", "least_change_taken_as_resolved": "0.75 eV"}}, "failed": {"barrier for electrons": "an error in a change of 0.83 eV, against a bar of 0.13 and 0.27 for predicting no change"}}, "warnings": "An alloy is one small ordered cell, the interfaces are undoped, and the atoms don't vibrate. Whether a layer could be grown, or would relax its strain, separate or take another structure, is untested. Each bulk layer keeps a centre of inversion, so a ferroelectric is calculated unpolarised. The superlattice's free planes can polarise. In five junctions with a titanate, barring their moves in the plane changed the r²SCAN line-up by up to 0.05 eV. Relaxed in the DFT code's r²SCAN, eleven alloys' lattice constants lay from 0.1% below to 0.8% above the interpolated ones, so an alloy's strains can be out by that much. Two B cations in equal amounts are in rock-salt order, whose gap may be far from a random alloy's. The layers share an AO plane at one interface and a BO₂ plane at the other, and the barriers are the mean of the two. Those planes leave no charge even where the cations' valences differ, so any electron gas is left out.", "definitions": "The barrier for electrons is the second layer's conduction edge less the first's, and that for holes is the first's valence edge less the second's. Of the four methods, the last is the result, and the only one that the check against measurements speaks of. The substrate only sets the lattice in the plane. Strain is positive under tension, against a lattice that in an alloy is interpolated linearly between calculated ones.", "barriers_from_the_first_layer_into_the_second_eV": {"r²SCAN": {"electrons": -2.617, "holes": 0.139}, "HSE06": {"electrons": -2.797, "holes": 0.17}, "dielectric-dependent hybrid": {"electrons": -2.915, "holes": -0.054}, "that hybrid with spin–orbit coupling": {"electrons": -2.915, "holes": -0.055}}, "calculated_alignment": "between straddling and staggered, as one barrier is under 0.1 eV", "layers": [{"material": "YScO₃", "is_an_ordered_model_of_an_alloy": false, "strains_along_the_cell_vectors_in_the_plane_percent": [1.09, 1.09], "principal_strains_in_the_plane_percent": [1.09, 1.09], "strain_along_the_growth_percent": -0.74, "mean_bonds_A": {"Sc–O": 2.109}, "mean_B_O_B_angles_degrees": {"in the plane": 141.9, "across the plane": 135.9}, "electronic_permittivity_r2scan": 4.36, "share_of_exact_exchange": 0.23, "orbitals_of_the_edges_r2scan": {"valence": {"O 2p": 0.988, "Y 4d": 0.008}, "conduction": {"O 2p": 0.058, "Sc 3d": 0.817, "Y 4d": 0.124}}, "gap_eV": {"r²SCAN": 4.769, "HSE06": 6.01, "dielectric-dependent hybrid": 6.562, "that hybrid with spin–orbit coupling": 6.559}, "structure_before_relaxing_A": {"symbols": ["O", "O", "O", "O", "O", "O", "O", "O", "O", "O", "O", "O", "Sc", "Sc", "Sc", "Sc", "Y", "Y", "Y", "Y"], "cell": [[5.635, 0.0, 0.0], [0.0, 5.635, 0.0], [0.0, 0.0, 7.831688]], "positions": [[1.267875, 1.549625, -0.195788], [4.085375, 1.267875, 0.195788], [1.549625, 4.367125, -0.195788], [4.367125, 4.085375, 0.195788], [0.281756, 0.0, 1.957922], [2.535744, 2.8175, 1.957922], [1.267875, 1.549625, 4.111632], [4.085375, 1.267875, 3.720056], [1.549625, 4.367125, 4.111632], [4.367125, 4.085375, 3.720056], [-0.281756, 0.0, 5.873766], [3.099256, 2.8175, 5.873766], [0.0, 0.0, 0.0], [2.8175, 2.8175, 0.0], [0.0, 0.0, 3.915844], [2.8175, 2.8175, 3.915844], [2.8175, 0.0, 1.957922], [0.0, 2.8175, 1.957922], [2.8175, 0.0, 5.873766], [0.0, 2.8175, 5.873766]]}, "structure_after_relaxing_A": {"symbols": ["O", "O", "O", "O", "O", "O", "O", "O", "O", "O", "O", "O", "Sc", "Sc", "Sc", "Sc", "Y", "Y", "Y", "Y"], "cell": [[5.635, 0.0, 0.0], [0.0, 5.635, 0.0], [0.0, 0.0, 7.824464]], "positions": [[1.086008, 1.738039, 7.31294], [3.903508, 1.079461, 0.511525], [1.731492, 4.555539, 7.31294], [4.548992, 3.896961, 0.511525], [0.72391, 0.322463, 1.956116], [2.09359, 3.139963, 1.956116], [1.086008, 1.738039, 4.423757], [3.903508, 1.079461, 3.400708], [1.731492, 4.555539, 4.423757], [4.548992, 3.896961, 3.400708], [4.91109, -0.322463, 5.868348], [3.54141, 2.495037, 5.868348], [0.0, 0.0, 0.0], [2.8175, 2.8175, 0.0], [-0.0, 0.0, 3.912232], [2.8175, 2.8175, 3.912232], [2.889578, -0.31365, 1.956116], [-0.072078, 2.50385, 1.956116], [2.745422, 0.31365, 5.868348], [0.072078, 3.13115, 5.868348]]}}, {"material": "Ba₀.₅Sr₀.₅Sn₀.₂₅Ti₀.₇₅O₃", "is_an_ordered_model_of_an_alloy": true, "strains_along_the_cell_vectors_in_the_plane_percent": [0.0, 0.0], "principal_strains_in_the_plane_percent": [0.0, 0.0], "strain_along_the_growth_percent": 0.1, "mean_bonds_A": {"Sn–O": 2.045, "Ti–O": 1.976}, "mean_B_O_B_angles_degrees": {"in the plane": 178.2, "across the plane": 180.0}, "electronic_permittivity_r2scan": 5.21, "share_of_exact_exchange": 0.192, "orbitals_of_the_edges_r2scan": {"valence": {"O 2p": 0.997}, "conduction": {"Ti 3d": 0.999}}, "gap_eV": {"r²SCAN": 2.291, "HSE06": 3.383, "dielectric-dependent hybrid": 3.593, "that hybrid with spin–orbit coupling": 3.589}, "structure_before_relaxing_A": {"symbols": ["O", "O", "O", "O", "O", "O", "O", "O", "O", "O", "O", "O", "Sn", "Ti", "Ti", "Ti", "Ba", "Sr", "Ba", "Sr"], "cell": [[5.635, 0.0, 0.0], [0.0, 5.635, 0.0], [0.0, 0.0, 7.969]], "positions": [[1.267875, 1.549625, -0.199227], [4.085375, 1.267875, 0.199227], [1.549625, 4.367125, -0.199227], [4.367125, 4.085375, 0.199227], [0.281747, 0.0, 1.99225], [2.535753, 2.8175, 1.99225], [1.267875, 1.549625, 4.183727], [4.085375, 1.267875, 3.785273], [1.549625, 4.367125, 4.183727], [4.367125, 4.085375, 3.785273], [-0.281747, 0.0, 5.97675], [3.099247, 2.8175, 5.97675], [0.0, 0.0, 0.0], [2.8175, 2.8175, 0.0], [0.0, 0.0, 3.9845], [2.8175, 2.8175, 3.9845], [2.8175, 0.0, 1.99225], [0.0, 2.8175, 1.99225], [2.8175, 0.0, 5.97675], [0.0, 2.8175, 5.97675]]}, "structure_after_relaxing_A": {"symbols": ["O", "O", "O", "O", "O", "O", "O", "O", "O", "O", "O", "O", "Sn", "Ti", "Ti", "Ti", "Ba", "Sr", "Ba", "Sr"], "cell": [[5.635, 0.0, 0.0], [0.0, 5.635, 0.0], [-0.000228, 5.1e-05, 7.977059]], "positions": [[1.418827, 1.467239, 7.976992], [4.212403, 1.46379, 0.000186], [1.422369, 4.171261, 7.976873], [4.215945, 4.167812, 6.7e-05], [5.7e-05, -8e-05, 2.051719], [2.817185, 2.817578, 2.013675], [1.387883, 1.430887, 3.988645], [4.24746, 1.431434, 3.988366], [1.387312, 4.203617, 3.988693], [4.246889, 4.204164, 3.988415], [5.634715, 0.00013, 5.92534], [2.817587, 2.817473, 5.963384], [0.0, 0.0, 0.0], [2.8175, 2.8175, 0.0], [-0.000114, 2.5e-05, 3.98853], [2.817386, 2.817525, 3.98853], [2.817368, 6.4e-05, 2.023221], [-6.4e-05, 2.817445, 2.039019], [2.817404, -1.3e-05, 5.953838], [-0.000164, 2.817606, 5.93804]]}}], "superlattice": {"thicknesses_A": {"Ba₀.₅Sr₀.₅Sn₀.₂₅Ti₀.₇₅O₃": 21.9, "YScO₃": 25.4}, "atoms_held": [1, 3, 6, 8, 11, 14, 17, 20, 23, 26, 29, 31, 34, 36, 39, 42, 45, 48, 51, 53, 56, 59, 63, 66, 70, 73, 76, 79, 82, 85, 89, 92, 95, 98, 102, 105, 108, 111, 115, 118], "structure_before_relaxing_A": {"symbols": ["O", "O", "O", "O", "O", "O", "O", "O", "O", "O", "O", "O", "O", "O", "O", "O", "O", "O", "O", "O", "O", "O", "O", "O", "O", "O", "O", "O", "O", "O", "O", "O", "O", "Sn", "Sn", "Sn", "Ti", "Ti", "Ti", "Ti", "Ti", "Ti", "Ti", "Ti", "Ba", "Ba", "Ba", "Sr", "Sr", "Sr", "Ba", "Ba", "Sr", "Sr", "Sr", "O", "O", "O", "O", "O", "O", "O", "O", "O", "O", "O", "O", "O", "O", "O", "O", "O", "O", "O", "O", "O", "O", "O", "O", "O", "O", "O", "O", "O", "O", "O", "O", "O", "O", "O", "O", "O", "O", "O", "Sc", "Sc", "Sc", "Sc", "Sc", "Sc", "Sc", "Sc", "Sc", "Sc", "Sc", "Sc", "Sc", "Y", "Y", "Y", "Y", "Y", "Y", "Y", "Y", "Y", "Y", "Y", "Y", "Y"], "cell": [[5.635, 0.0, 0.0], [0.0, 5.635, 0.0], [-0.000627, 0.00014, 47.36642]], "positions": [[1.418428, 1.467328, 47.366353], [1.418827, 1.467239, 7.976992], [1.418599, 1.46729, 15.954051], [4.212175, 1.463841, 7.977245], [4.211947, 1.463892, 15.954304], [1.42197, 4.17135, 47.366234], [1.422369, 4.171261, 7.976873], [1.422141, 4.171312, 15.953932], [4.215717, 4.167863, 7.977126], [4.215489, 4.167914, 15.954185], [5.7e-05, 5.63492, 2.051719], [5.634829, 5.634971, 10.028778], [5.634601, 5.635022, 18.005837], [2.817185, 2.817578, 2.013675], [2.816957, 2.817629, 9.990734], [2.816729, 2.81768, 17.967793], [1.387883, 1.430887, 3.988645], [1.387655, 1.430938, 11.965704], [1.387427, 1.430989, 19.942763], [4.24746, 1.431434, 3.988366], [4.247232, 1.431485, 11.965425], [4.247004, 1.431536, 19.942484], [1.387312, 4.203617, 3.988693], [1.387084, 4.203668, 11.965752], [1.386856, 4.203719, 19.942811], [4.246889, 4.204164, 3.988415], [4.246661, 4.204215, 11.965474], [4.246433, 4.204266, 19.942533], [5.634715, 0.00013, 5.92534], [5.634487, 0.000181, 13.902399], [2.817587, 2.817473, 5.963384], [2.817359, 2.817524, 13.940443], [2.817131, 2.817575, 21.917502], [0.0, 0.0, -0.0], [5.634772, 5.1e-05, 7.977059], [5.634544, 0.000102, 15.954118], [2.817272, 2.817551, 7.977059], [2.817044, 2.817602, 15.954118], [5.634886, 2.5e-05, 3.98853], [5.634658, 7.6e-05, 11.965589], [5.63443, 0.000127, 19.942648], [2.817386, 2.817525, 3.98853], [2.817158, 2.817576, 11.965589], [2.81693, 2.817627, 19.942648], [2.817368, 6.4e-05, 2.023221], [2.81714, 0.000115, 10.00028], [2.816912, 0.000166, 17.977339], [5.634936, 2.817445, 2.039019], [5.634708, 2.817496, 10.016078], [5.63448, 2.817547, 17.993137], [2.817404, 5.634987, 5.953838], [2.817176, 5.635038, 13.930897], [5.634836, 2.817606, 5.93804], [5.634608, 2.817657, 13.915099], [5.63438, 2.817708, 21.892158], [1.085381, 1.738179, 23.381504], [1.085381, 1.738179, 31.205968], [1.085381, 1.738179, 39.030432], [3.902881, 1.079601, 24.404553], [3.902881, 1.079601, 32.229017], [3.902881, 1.079601, 40.053481], [3.903508, 1.079461, 0.511525], [1.730865, 4.555679, 23.381504], [1.730865, 4.555679, 31.205968], [1.730865, 4.555679, 39.030432], [4.548365, 3.897101, 24.404553], [4.548365, 3.897101, 32.229017], [4.548365, 3.897101, 40.053481], [4.548992, 3.896961, 0.511525], [0.723283, 0.322603, 25.849144], [0.723283, 0.322603, 33.673608], [0.723283, 0.322603, 41.498072], [2.092963, 3.140103, 25.849144], [2.092963, 3.140103, 33.673608], [2.092963, 3.140103, 41.498072], [1.085381, 1.738179, 28.316785], [1.085381, 1.738179, 36.141249], [1.085381, 1.738179, 43.965713], [3.902881, 1.079601, 27.293736], [3.902881, 1.079601, 35.1182], [3.902881, 1.079601, 42.942664], [1.730865, 4.555679, 28.316785], [1.730865, 4.555679, 36.141249], [1.730865, 4.555679, 43.965713], [4.548365, 3.897101, 27.293736], [4.548365, 3.897101, 35.1182], [4.548365, 3.897101, 42.942664], [4.910463, 5.312677, 21.936912], [4.910463, 5.312677, 29.761376], [4.910463, 5.312677, 37.58584], [4.910463, 5.312677, 45.410304], [3.540783, 2.495177, 29.761376], [3.540783, 2.495177, 37.58584], [3.540783, 2.495177, 45.410304], [5.634373, 0.00014, 23.893028], [5.634373, 0.00014, 31.717492], [5.634373, 0.00014, 39.541956], [2.816873, 2.81764, 23.893028], [2.816873, 2.81764, 31.717492], [2.816873, 2.81764, 39.541956], [2.8175, 2.8175, -0.0], [5.634373, 0.00014, 27.80526], [5.634373, 0.00014, 35.629724], [5.634373, 0.00014, 43.454188], [2.816873, 2.81764, 27.80526], [2.816873, 2.81764, 35.629724], [2.816873, 2.81764, 43.454188], [2.888951, 5.32149, 25.849144], [2.888951, 5.32149, 33.673608], [2.888951, 5.32149, 41.498072], [5.562295, 2.50399, 25.849144], [5.562295, 2.50399, 33.673608], [5.562295, 2.50399, 41.498072], [2.744795, 0.31379, 21.936912], [2.744795, 0.31379, 29.761376], [2.744795, 0.31379, 37.58584], [2.744795, 0.31379, 45.410304], [0.071451, 3.13129, 29.761376], [0.071451, 3.13129, 37.58584], [0.071451, 3.13129, 45.410304]]}, "structure_after_relaxing_A": {"symbols": ["O", "O", "O", "O", "O", "O", "O", "O", "O", "O", "O", "O", "O", "O", "O", "O", "O", "O", "O", "O", "O", "O", "O", "O", "O", "O", "O", "O", "O", "O", "O", "O", "O", "Sn", "Sn", "Sn", "Ti", "Ti", "Ti", "Ti", "Ti", "Ti", "Ti", "Ti", "Ba", "Ba", "Ba", "Sr", "Sr", "Sr", "Ba", "Ba", "Sr", "Sr", "Sr", "O", "O", "O", "O", "O", "O", "O", "O", "O", "O", "O", "O", "O", "O", "O", "O", "O", "O", "O", "O", "O", "O", "O", "O", "O", "O", "O", "O", "O", "O", "O", "O", "O", "O", "O", "O", "O", "O", "O", "Sc", "Sc", "Sc", "Sc", "Sc", "Sc", "Sc", "Sc", "Sc", "Sc", "Sc", "Sc", "Sc", "Y", "Y", "Y", "Y", "Y", "Y", "Y", "Y", "Y", "Y", "Y", "Y", "Y"], "cell": [[5.635, 0.0, 0.0], [0.0, 5.635, 0.0], [-0.000627, 0.00014, 47.36642]], "positions": [[1.150427, 1.632245, 46.893467], [1.418827, 1.467239, 7.976992], [1.434814, 1.442454, 15.910025], [4.212175, 1.463841, 7.977245], [4.230118, 1.488484, 16.015022], [1.665501, 4.502092, 46.868717], [1.422369, 4.171261, 7.976873], [1.388102, 4.143158, 15.893417], [4.215717, 4.167863, 7.977126], [4.186922, 4.183206, 16.004209], [0.143351, 5.73304, 2.035436], [5.634829, 5.634971, 10.028778], [5.773047, 5.60093, 18.021975], [2.631374, 2.815724, 2.077501], [2.816957, 2.817629, 9.990734], [2.640848, 2.829602, 17.984454], [1.402114, 1.435749, 4.091259], [1.387655, 1.430938, 11.965704], [1.354143, 1.414889, 20.211268], [4.223219, 1.460255, 3.972084], [4.247232, 1.431485, 11.965425], [4.205641, 1.316948, 19.765839], [1.343286, 4.210929, 4.063608], [1.387084, 4.203668, 11.965752], [1.668922, 4.363668, 20.28482], [4.259908, 4.236398, 3.94783], [4.246661, 4.204215, 11.965474], [4.407347, 4.060719, 19.748798], [5.597034, 0.022463, 5.932165], [5.634487, 0.000181, 13.902399], [2.847413, 2.831882, 5.99297], [2.817359, 2.817524, 13.940443], [3.247934, 2.605929, 21.808875], [-0.035952, -0.001061, -0.048211], [5.634772, 5.1e-05, 7.977059], [5.629513, -0.001639, 15.968397], [2.817272, 2.817551, 7.977059], [2.78291, 2.823137, 15.962464], [5.642339, -0.119427, 4.003594], [5.634658, 7.6e-05, 11.965589], [5.575411, 0.134702, 20.006168], [2.78869, 2.696905, 4.001175], [2.817158, 2.817576, 11.965589], [2.91965, 2.984018, 19.977664], [2.821447, -0.076919, 2.076874], [2.81714, 0.000115, 10.00028], [2.806537, 0.023543, 17.971206], [5.64792, 2.719699, 2.179463], [5.634708, 2.817496, 10.016078], [5.640308, 2.823407, 17.90404], [2.816724, 5.604154, 5.978382], [2.817176, 5.635038, 13.930897], [5.617602, 2.772487, 5.985691], [5.634608, 2.817657, 13.915099], [5.701474, 3.01261, 21.855476], [1.280206, 1.608882, 23.384516], [1.085381, 1.738179, 31.205968], [1.090639, 1.73895, 39.01806], [4.03695, 1.141494, 24.321818], [3.902881, 1.079601, 32.229017], [3.918566, 1.096184, 40.051413], [3.88214, 1.030728, 0.083997], [1.88127, 4.614596, 23.401465], [1.730865, 4.555679, 31.205968], [1.727343, 4.555083, 39.015045], [4.589712, 3.928039, 24.368711], [4.548365, 3.897101, 32.229017], [4.543519, 3.910875, 40.03824], [4.671736, 3.828638, 0.213091], [0.770384, 0.318727, 25.844121], [0.723283, 0.322603, 33.673608], [0.750842, 0.341944, 41.472655], [2.102371, 3.15985, 25.822313], [2.092963, 3.140103, 33.673608], [2.077971, 3.154248, 41.47244], [1.105339, 1.731537, 28.312269], [1.085381, 1.738179, 36.141249], [1.10302, 1.736201, 43.980664], [3.941796, 1.112765, 27.217246], [3.902881, 1.079601, 35.1182], [3.927132, 1.098681, 42.927869], [1.712584, 4.533235, 28.346238], [1.730865, 4.555679, 36.141249], [1.761476, 4.578648, 43.932473], [4.542535, 3.921517, 27.254234], [4.548365, 3.897101, 35.1182], [4.548935, 3.921957, 42.900466], [5.07933, 5.551853, 21.839318], [4.90691, 5.316225, 29.750317], [4.910463, 5.312677, 37.58584], [4.977824, 5.332079, 45.344039], [3.548461, 2.492333, 29.746975], [3.540783, 2.495177, 37.58584], [3.501569, 2.565821, 45.339005], [5.748738, -0.021038, 23.888879], [5.634373, 0.00014, 31.717492], [5.643125, 0.005717, 39.527927], [2.823986, 2.832393, 23.888134], [2.816873, 2.81764, 31.717492], [2.812773, 2.824827, 39.530514], [2.91762, 2.840692, -0.026988], [5.653112, 0.000964, 27.788133], [5.634373, 0.00014, 35.629724], [5.676901, -0.001222, 43.401396], [2.822602, 2.832765, 27.784364], [2.816873, 2.81764, 35.629724], [2.806467, 2.837918, 43.415351], [2.955351, 5.346937, 25.748905], [2.888951, 5.32149, 33.673608], [2.915089, 5.328836, 41.491015], [5.55536, 2.500125, 25.832571], [5.562295, 2.50399, 33.673608], [5.548183, 2.510417, 41.470905], [2.760228, 0.354556, 21.901129], [2.739983, 0.313144, 29.759778], [2.744795, 0.31379, 37.58584], [2.769343, 0.358834, 45.383873], [0.085579, 3.134037, 29.752177], [0.071451, 3.13129, 37.58584], [0.054481, 3.110429, 45.428517]]}}, "run_times": ["r²SCAN relaxation of a strained layer in the DFT code, 4 runs (20 atoms): 33 to 43 s each on 16 vCPUs (AMD EPYC, Intel Xeon).", "r²SCAN bands and permittivity of a strained layer in the DFT code, 2 runs (20 atoms): 46 to 163 s each on 16 vCPUs (AMD EPYC, Intel Xeon).", "r²SCAN, HSE06, dielectric-dependent hybrid and spin–orbit levels of a strained layer in the DFT code, 2 runs (20 atoms): 88 to 508 s each on 16 vCPUs (AMD EPYC, Intel Xeon).", "r²SCAN relaxation of the superlattice (120 atoms): 275 s on 16 vCPUs (AMD EPYC)."]}